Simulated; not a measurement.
{"formula": "Pu2Br3F2", "space_group": "C2/m", "property": "magnetic ground state among collinear orders", "method": {"name": "r²SCAN+rVV10", "program": "dft", "known_error": "On compounds of Ce, Yb and the actinides in our tests, it told rightly whether a magnet has a net moment or is an antiferromagnet in 29 of 41, and gave moments to 30 of 43 that have no magnetic order."}, "notes": ["The moments are spins alone, and a site's is that within a sphere whose radius is about 0.4 of its atom's shortest bond.", "The values with spin–orbit coupling rest on a further run, with no atom moved and the spins started along c. All the others leave it out. A small change in an actinide's spin doesn't show that the coupling matters little.", "A partly filled 5f shell has several states in r²SCAN, and a calculation can end in one that is up to 0.1 eV per atom above the lowest, with another gap and another ranking of the magnetic orders.", "The moments on plutonium are the spins alone, without the orbital moment, which opposes the spin and is usually as large or larger. The real moments on plutonium, and their order, may be quite different, or they may vanish. With five 5f electrons plutonium's real moment is about 1 μB at most, and with six it is zero, so a larger spin here doesn't mean a larger real moment.", "r²SCAN puts the filled 5f levels of plutonium too high and the empty ones too low, so the real gap may be much wider than r²SCAN's, as it was by 1.5 to 2 eV in our tests of three dioxides.", "The ground state's two gaps alone don't show whether spin–orbit coupling has inverted the bands."], "caution": "Some of these results are doubtful; see the notes after them.", "values": {"magnetic_order": "ferromagnetic", "kind_of_order_is_decided_in_this_method": false, "net_moment_μB_per_formula_unit": 11.0, "magnetisation_T": 0.72, "site_moments_μB": {"Pu": 4.78}, "with_spin_orbit": {"sizes_of_spin_moments_μB": {"Pu": 4.62}, "net_spin_moment_μB_per_formula_unit": 10.72}, "without_it_on_the_same_k_points": {"sizes_of_spin_moments_μB": {"Pu": 4.78}, "net_spin_moment_μB_per_formula_unit": 11.0}, "list_of_orders_from_another_structure_or_filling": [{"order": "spins opposed in all of the Pu–Pu pairs at 4.07 Å, half at 4.15 Å, half at 4.68 Å, none at 6.42 Å and none at 6.48 Å", "energy_meV_per_magnetic_atom": -13.8}, {"order": "spins opposed in all of the Pu–Pu pairs at 4.07 Å, half at 4.15 Å, half at 4.68 Å, none at 6.42 Å and all at 6.48 Å", "energy_meV_per_magnetic_atom": -13.3}, {"order": "spins opposed in all of the Pu–Pu pairs at 4.07 Å, half at 4.15 Å, half at 4.68 Å, all at 6.42 Å and all at 6.48 Å", "energy_meV_per_magnetic_atom": -12.7}, {"order": "spins opposed in all of the Pu–Pu pairs at 4.07 Å, half at 4.15 Å, half at 4.68 Å, all at 6.42 Å and none at 6.48 Å", "energy_meV_per_magnetic_atom": -12.1}, {"order": "parallel spins", "energy_meV_per_magnetic_atom": 0}]}, "structure": {"cell": {"a": 13.436, "b": 4.061, "c": 6.584, "beta": 98.17}, "sites": [["Pu", "4i", 0.3286, 0, 0.7989], ["Br", "2a", 0, 0, 0], ["Br", "4i", 0.1326, 0, 0.5261], ["F", "4i", 0.2479, 0, 0.1133]], "relaxed_in": "r²SCAN+rVV10", "starting_structure": "a calculated one from the Alexandria database"}, "ground_state": {"method": "r²SCAN+rVV10", "program": "dft", "energy_above_hull_meV_per_atom": 32}, "notes_on_the_results": {"notes": ["By their coarse meshes of k-points, the list's energies can be several meV off.", "The runs in the list of orders had another structure, spin state or filling of the orbitals than the ground state, so their energies don't measure the coupling of its spins.", "The magnetic order is undecided, since an order that lay near or below parallel spins in rougher runs has no final run on this structure. The values are for the lowest that has one. The pairs that Br bridges at over 140° are Pu–Br–Pu at 6.42 Å (180°).", "This is the lowest state found from 12 collinear starts. The list's distances and energies, per Pu, are from rougher runs with fewer k-points, on the structure to which parallel spins first relaxed. With the two compared states relaxed and with the full k-points, the best other state lies 5.4 meV per Pu higher. The list leaves out further states, from −1.4 up.", "Parallel spins gain 24 meV per Pu by a distortion that changes the crystal's symmetry, to which an opposed order led. Much of that gain may come from another filling of the f orbitals, and not from the atoms' moves.", "A distortion to a lower symmetry strains the crystal by up to 0.8% and shifts atoms by up to 0.06 Å, which is averaged out in the structure that is given. Before that averaging, Pu has 3 F (1 at 2.36, 1 at 2.40 and 1 at 2.47 Å).", "Another order, which lay 12.1 meV per Pu below parallel spins in the rougher runs, has no final run on this state's structure. So their lead may be smaller."]}}